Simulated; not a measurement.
{"formula": "Sc4PtCu3", "space_group": "R-3m", "property": "electric field gradients and quadrupole couplings", "method": {"name": "r²SCAN", "program": "dft", "known_error": "These runs use's own PAW data, which differ from the ground state's."}, "notes": ["The gradients are for atoms at rest. Vzz is the tensor's principal value of largest size. A coupling is the size of eQVzz/h, for the isotope's tabulated quadrupole moment Q (Stone, IAEA, INDC(NDS)-0833, 2021). A site's number counts its element's sites in the structure's order.", "Spin–orbit coupling is left out, which can move the gradients at and beside Pt. In our tests it moved some heavy elements' by next to nothing, and Bi's in Bi₂Se₃ by over half.", "We haven't compared a gradient at Pt with measurement, so the known error doesn't cover it."], "caution": "The crystal's structure or ground state is in some doubt; see the notes after the results.", "values": {"sites": {"Sc1": {"Vzz_1e21_V_per_m2": -1.08, "asymmetry": 0.0, "isotope": "45Sc", "quadrupole_coupling_size_MHz": 5.74, "highest_NQR_line_MHz": 1.23}, "Sc2": {"Vzz_1e21_V_per_m2": 0.98, "asymmetry": 0.0, "isotope": "45Sc", "quadrupole_coupling_size_MHz": 5.23, "highest_NQR_line_MHz": 1.12}, "Pt": {"Vzz_1e21_V_per_m2": -0.95, "asymmetry": 0.0, "Vzz_axis": "along c (towards a neighbouring Sc)"}, "Cu1": {"Vzz_1e21_V_per_m2": -0.3, "asymmetry": 0.0, "isotope": "63Cu", "quadrupole_coupling_size_MHz": 1.59, "highest_NQR_line_MHz": 0.793}, "Cu2": {"Vzz_1e21_V_per_m2": 0.0}}}, "structure": {"cell": {"a": 4.587, "c": 22.551}, "sites": [["Sc", "6c", 0, 0, 0.1252], ["Sc", "6c", 0, 0, 0.3753], ["Pt", "3a", 0, 0, 0], ["Cu", "3b", 0, 0, 0.5], ["Cu", "6c", 0, 0, 0.2481]], "relaxed_in": "r²SCAN", "starting_structure": "a guess, made by putting other elements into another crystal's structure, and relaxing or resizing it with learned potentials"}, "ground_state": {"method": "r²SCAN", "program": "dft", "energy_above_hull_meV_per_atom": 0, "magnetic_order": "none"}, "notes_on_the_results": {"notes": ["By Löwdin's projections in the DFT code, Pt's d orbitals hold 9.00 electrons, and dxy + dx²−y² − (dxz + dyz)/2 − dz² is 0.00, with z along the axis of Vzz. These counts move charge from anions to cations, so they compare only between sites with like neighbours, and to about 0.03 electron. A positive imbalance makes Vzz more positive, but uneven p orbitals, which aren't counted, often outweigh it.", "At Cu2, Vzz is under 0.005 in size, and is counted as zero.", "The gradient at Pt is what is left of large parts that cancel.", "At Sc1, Sc2 and Cu1, a coarser mesh of k-points may change the gradient by up to a quarter, or by 0.04 × 10²¹ V/m² where it is small.", "The remaining notes are on the crystal's structure and ground state.", "Learned potentials relaxed some other structures of this formula and put them higher, and DFT didn't calculate them, so one may still be lower."]}, "run_times": {"this_property": ["r²SCAN single point with electric field gradients (8 atoms, 2,916 k-points): 78 s on 4 vCPUs (Intel Xeon).", "r²SCAN single point with electric field gradients on a coarser k-mesh as a check (8 atoms, 1,372 k-points): 36 s on 4 vCPUs (Intel Xeon).", "r²SCAN single point (8 atoms, 864 k-points): 26 s on 4 vCPUs (AMD EPYC).", "Together these used 9.3 vCPU-minutes."]}}